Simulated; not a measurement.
{"formula": "Zn3B7O13Cl", "space_group": "R3c", "property": "band gap", "method": {"name": "HSE06, without phonons or spin–orbit coupling, but for the values that name the coupling", "program": "dft", "known_error": "In our tests on 19 crystals other than halides to which it gave over 6 eV, HSE06 missed the measured gap, mostly an edge of absorption, by 0.65 eV on average, and was usually too narrow."}, "structure": {"cell": {"a": 8.532, "c": 20.976}, "sites": [["Zn", "18b", 0.041, 0.5198, 0], ["B", "6a", 0, 0, 0.1094], ["B", "18b", 0.0042, 0.5017, 0.2564], ["B", "18b", 0.102, 0.2043, 0.4781], ["O", "6a", 0, 0, 0.4955], ["O", "18b", -0.0005, 0.16, 0.612], ["O", "18b", 0.023, 0.2213, 0.9187], ["O", "18b", 0.0261, 0.4373, 0.6947], ["O", "18b", 0.0704, 0.3755, 0.1371], ["Cl", "6a", 0, 0, 0.2747]], "relaxed_in": "r²SCAN", "starting_structure": "a calculated one from the Materials Project"}, "values": {"band_gap_eV": 6.74, "gap_type": "direct", "valence_top_at": "Γ", "conduction_bottom_at": "Γ", "least_direct_gap_eV": 6.74, "band_gap_with_spin_orbit_eV": 6.74}, "ground_state": {"method": "r²SCAN", "program": "dft", "energy_above_hull_meV_per_atom": 0, "band_gap_eV": 5.47, "magnetic_order": "none"}, "notes_on_the_results": {"notes": ["Spin–orbit coupling doesn't change the gap in r²SCAN on this structure, and so is taken not to change HSE06's."]}, "run_times": {"this_property": ["HSE06 single point with band energies (48 atoms, 16 k-points, bands at 2 k-points): 80 s on 16 vCPUs (AMD EPYC).", "r²SCAN+SOC single point with band energies (48 atoms, 3×3×3 k-mesh, with a search for the band edges over many further k-points): 1.7 min on 16 vCPUs (AMD EPYC).", "Together these used 48 vCPU-minutes.", "Of these, the runs added for a study of the band edges with spin–orbit coupling (methods run: r²SCAN+SOC) used 27 vCPU-minutes.", "A calculation may also rest on runs that weren't added for it."]}}